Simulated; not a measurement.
{"formula": "NaSrPS4", "space_group": "P2_1/m", "property": "electric field gradients and quadrupole couplings", "method": {"name": "r²SCAN+rVV10", "program": "dft", "known_error": "In our tests on 74 crystals, 83 quadrupole couplings of various elements lay typically 10% from the measured ones, and within 25% four times in five, though small ones can be far off."}, "notes": ["The gradients are for atoms at rest. Vzz is the tensor's principal value of largest size. A coupling is the size of eQVzz/h, for the isotope's tabulated quadrupole moment Q (Stone, IAEA, INDC(NDS)-0833, 2021). A site's number counts its element's sites in the structure's order.", "The remaining notes are on the crystal's structure and ground state.", "The gap in r²SCAN+rVV10 is typically 20 to 30% too narrow, by our tests."], "structure": {"cell": {"a": 6.536, "b": 6.539, "c": 8.176, "beta": 105.27}, "sites": [["Na", "2e", 0.2399, 0.25, 0.049], ["Sr", "2e", 0.2266, 0.25, 0.5478], ["P", "2e", 0.7882, 0.25, 0.7112], ["S", "2e", 0.5846, 0.25, 0.8599], ["S", "2e", 0.6429, 0.25, 0.4552], ["S", "4f", 0.0138, 0.5022, 0.2385]], "relaxed_in": "r²SCAN+rVV10", "starting_structure": "a calculated one from the Alexandria database"}, "values": {"sites": {"Na": {"Vzz_1e21_V_per_m2": 0.5, "asymmetry": 0.04, "Vzz_axis": "at 74° to its shortest bond (to S)", "isotope": "23Na", "quadrupole_coupling_size_MHz": 1.25, "highest_NQR_line_MHz": 0.623}, "Sr": {"Vzz_1e21_V_per_m2": -3.35, "asymmetry": 0.54, "isotope": "87Sr", "quadrupole_coupling_size_MHz": 24.7, "highest_NQR_line_MHz": 4.02}, "P": {"Vzz_1e21_V_per_m2": 0.53, "asymmetry": 0.55}, "S1": {"Vzz_1e21_V_per_m2": 18.6, "asymmetry": 0.02, "isotope": "33S", "quadrupole_coupling_size_MHz": 31.2, "highest_NQR_line_MHz": 15.6}, "S2": {"Vzz_1e21_V_per_m2": 18.2, "asymmetry": 0.03, "isotope": "33S", "quadrupole_coupling_size_MHz": 30.6, "highest_NQR_line_MHz": 15.3}, "S3": {"Vzz_1e21_V_per_m2": 17.9, "asymmetry": 0.04, "isotope": "33S", "quadrupole_coupling_size_MHz": 30.1, "highest_NQR_line_MHz": 15.0}}}, "ground_state": {"method": "r²SCAN+rVV10", "program": "dft", "energy_above_hull_meV_per_atom": 11, "magnetic_order": "none"}, "notes_on_the_results": {"notes": ["The remaining notes are on the crystal's structure and ground state.", "Another structure of this formula, one built by analogy with a form of TlSrPS₄, in space group P2_12_12_1, lies 8 meV per atom below the crystal."]}, "run_times": {"this_property": ["r²SCAN+rVV10 single point with electric field gradients (14 atoms, 120 k-points): 9 s on 16 vCPUs (Intel Xeon)."]}}